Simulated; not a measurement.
{"formula": "La3ScSb2", "space_group": "Immm", "property": "electric field gradients and quadrupole couplings", "method": {"name": "r²SCAN+rVV10", "program": "dft", "known_error": "In our tests on 74 crystals, none a known magnet or with a U, 83 quadrupole couplings lay typically 10% from the measured ones, but small ones can be far off, and in four salts with nearly degenerate d orbitals Fe's Mössbauer splittings were mostly 1.6 to 3 times too large."}, "notes": ["The gradients are for atoms at rest. Vzz is the tensor's principal value of largest size. A coupling is the size of eQVzz/h, for the isotope's tabulated quadrupole moment Q (Stone, IAEA, INDC(NDS)-0833, 2021). A site's number counts its element's sites in the structure's order.", "Spin–orbit coupling is left out, which can move the gradients at and beside Sb. In our tests it moved some heavy elements' by next to nothing, and Bi's in Bi₂Se₃ by over half.", "The gradients are those of the magnetic state, whose order, uneven filling of the orbitals or slight distortion can give a site a gradient or an asymmetry that the structure's symmetry forbids. Where it makes a site's atoms differ, the largest is given. An NQR line leaves out the hyperfine field of that order, which would split it.", "The remaining notes are on the crystal's structure and ground state.", "r²SCAN+rVV10 can give a metal moments that are too large, or that the real one lacks, and can choose the wrong order."], "caution": "Some of these results are doubtful; see the notes after them.", "values": {"sites": {"La1": {"Vzz_1e21_V_per_m2": 7.8, "asymmetry": 0.8, "isotope": "139La", "quadrupole_coupling_size_MHz": 38.8, "highest_NQR_line_MHz": 7.75}, "La2": {"Vzz_1e21_V_per_m2": -0.18, "asymmetry": 0.24, "isotope": "139La", "quadrupole_coupling_size_MHz": 0.882, "highest_NQR_line_MHz": 0.188}, "Sc": {"Vzz_1e21_V_per_m2": -1.22, "asymmetry": 0.05, "isotope": "45Sc", "quadrupole_coupling_size_MHz": 6.48, "highest_NQR_line_MHz": 1.39}, "Sb": {"Vzz_1e21_V_per_m2": -3.34, "asymmetry": 0.45, "Vzz_axis": "along b", "isotope": "121Sb", "quadrupole_coupling_size_MHz": 43.8, "highest_NQR_line_MHz": 12.7}}}, "structure": {"cell": {"a": 4.424, "b": 4.783, "c": 17.477}, "sites": [["La", "2a", 0, 0, 0], ["La", "4j", 0.5, 0, 0.1775], ["Sc", "2c", 0.5, 0.5, 0], ["Sb", "4j", 0.5, 0, 0.3694]], "relaxed_in": "r²SCAN+rVV10", "starting_structure": "a calculated one from the Alexandria database"}, "ground_state": {"method": "r²SCAN+rVV10", "program": "dft", "energy_above_hull_meV_per_atom": 53, "magnetic_order": "ferromagnetic"}, "notes_on_the_results": {"notes": ["By Löwdin's projections, Sb's p orbital along the axis of Vzz holds 1.27 electrons, and the two across it 1.28 each on average. These counts move charge from anions to cations, so they compare only between sites with like neighbours, and to about 0.03 electron. In our tests an imbalance of under 0.2 electron followed the gradient poorly.", "At La1, La2 and Sc, a coarser mesh of k-points may change the gradient by up to a quarter, or by 0.04 × 10²¹ V/m² where it is small.", "Where the asymmetry is near 1, Vzz's sign and axis say little."]}, "run_times": {"this_property": ["r²SCAN+rVV10 single point with electric field gradients, 2 runs (6 atoms, spin-polarised): 52 s (1,125 k-points) and 98 s (2,352 k-points) on 16 vCPUs (AMD EPYC).", "r²SCAN+rVV10 single point (6 atoms, 512 k-points, spin-polarised): 39 s on 16 vCPUs (AMD EPYC).", "Together these used 50 vCPU-minutes."]}}